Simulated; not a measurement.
{"series": "(CH3)3CNH2* → CH3C(CH3)CH3* + NH2*, on the clean faces of conductors", "what_changes": "the face", "about": "These values are gathered from the members' own records, and the series may have further members that aren't given here. A pair of members is compared in the methods that have both. The methods disagree on it if two put it in opposite orders, each by more than any stated margin, and it's otherwise too close to tell if one is within that margin. Signs are counted likewise. A percentage is null where the mean size is within the margin. Agreement between methods doesn't show that they're right.", "quantities": [{"quantity": "the reaction's energy, in eV", "methods_and_checks": ["Plane-wave PAW DFT. rev-vdW-DF2 made the structures and vibrations, from starts that learned potentials proposed, and r²SCAN+rVV10, optB88-vdW and RPBE are single points on those structures. optB88-vdW is close kin to rev-vdW-DF2, so their agreement shows little, and RPBE has no dispersion, so it binds large fragments too weakly. A star marks what is adsorbed. Each fragment is alone in its cell on a clean face, where a film that grows is crowded and rough. Energies are electronic, with no zero-point energy unless they say so. Against 9 binding energies of H, O and small molecules on Ru, Rh and Ir, derived from measurements, the mean absolute error was 0.33 eV (29% of the mean size) in rev-vdW-DF2, 0.49 (43%) in r²SCAN+rVV10, 0.33 (29%) in optB88-vdW and 0.29 (25%) in RPBE. In rev-vdW-DF2, all of them were too strong. RPBE's error is mostly that of NH₃ and two alkanes, which it binds too weakly or not at all. In rev-vdW-DF2, 7 differences between them of over 0.2 eV (0.61 on average) were 25% off, and 100% had the right sign. So rev-vdW-DF2 missed our pass mark (0.2 eV and 25%, with differences under 50% off and 85% right in sign). Trends between faces are barely tested. No measured case had a halogen, a precursor or a large ligand, or was on Mo or a compound."], "members": [{"member": "HfN(100)", "rev-vdW-DF2": -0.75, "r²SCAN+rVV10": -1.1, "optB88-vdW": -0.92, "RPBE": -0.69}, {"member": "TiN(100)", "rev-vdW-DF2": 0.46, "r²SCAN+rVV10": 0.2, "optB88-vdW": 0.31, "RPBE": 0.48}, {"member": "β-Mo₂N(001)", "rev-vdW-DF2": -0.3, "r²SCAN+rVV10": -0.43, "optB88-vdW": -0.32, "RPBE": 0.04}, {"member": "ε-TaN(10-11)", "rev-vdW-DF2": -0.98, "r²SCAN+rVV10": -1.14, "optB88-vdW": -1.01, "RPBE": -0.53}], "agreement": {"margin": 0.05, "all methods but RPBE": {"on_each_member's_sign": {"agree": 4, "disagree": 0}, "on_each_pair's_order": {"agree": 5, "disagree": 0, "too_close_to_tell": 1}}, "all methods": {"on_each_member's_sign": {"agree": 3, "disagree": 0, "too_close_to_tell": 1}, "on_each_pair's_order": {"agree": 5, "disagree": 1}}, "r²SCAN+rVV10 against rev-vdW-DF2": {"on_each_member's_sign": {"agree": 4, "disagree": 0}, "on_each_pair's_order": {"agree": 5, "disagree": 0, "too_close_to_tell": 1}, "mean_difference": -0.225, "mean_absolute_difference_as_percent_of_the_mean_size": 36.1, "mean_absolute_difference_in_changes_between_members_as_percent_of_their_mean_size": 15.9}, "optB88-vdW against rev-vdW-DF2": {"on_each_member's_sign": {"agree": 4, "disagree": 0}, "on_each_pair's_order": {"agree": 6, "disagree": 0}, "mean_difference": -0.0925, "mean_absolute_difference_as_percent_of_the_mean_size": 14.9, "mean_absolute_difference_in_changes_between_members_as_percent_of_their_mean_size": 11.9}, "RPBE against rev-vdW-DF2": {"on_each_member's_sign": {"agree": 3, "disagree": 0, "too_close_to_tell": 1}, "on_each_pair's_order": {"agree": 5, "disagree": 1}, "mean_difference": 0.217, "mean_absolute_difference_as_percent_of_the_mean_size": 34.9, "mean_absolute_difference_in_changes_between_members_as_percent_of_their_mean_size": 32.9}}}, {"quantity": "the barrier, as the rise from the reactants to the highest of them, the top and the products, in eV", "methods_and_checks": ["Plane-wave PAW DFT. rev-vdW-DF2 made the structures and vibrations, from starts that learned potentials proposed, and r²SCAN+rVV10, optB88-vdW and RPBE are single points on those structures. optB88-vdW is close kin to rev-vdW-DF2, so their agreement shows little, and RPBE has no dispersion, so it binds large fragments too weakly. A star marks what is adsorbed. Each fragment is alone in its cell on a clean face, where a film that grows is crowded and rough. Energies are electronic, with no zero-point energy unless they say so. Against 15 barriers of small molecules on Ru, Rh, Ir and NiAl, derived from measurements (three are those of functionals that match molecular beams, one of them RPBE), the mean absolute error was 0.41 eV (46% of the mean size) in rev-vdW-DF2, 0.50 (55%) in r²SCAN+rVV10, 0.35 (39%) in optB88-vdW and 0.16 (18%) in RPBE. On average rev-vdW-DF2 put the 7 from the gas 0.56 eV (77%) too low, the 5 splittings on the surface 0.29 eV (31%) too low and the 3 recombinations 0.28 eV (22%) too high. In rev-vdW-DF2, 29 differences between them of over 0.2 eV (0.87 on average) were 58% off, and 86% had the right sign. So rev-vdW-DF2 missed our pass mark (0.2 eV and 25%, with differences under 50% off and 85% right in sign). RPBE met it. Trends between faces are barely tested. No measured case had a halogen, a precursor or a large ligand, or was on Mo or a silicide."], "members": [{"member": "HfN(100)", "rev-vdW-DF2": 1.32, "r²SCAN+rVV10": 1.2, "optB88-vdW": 1.23, "RPBE": 1.32}, {"member": "TiN(100)", "rev-vdW-DF2": 1.78, "r²SCAN+rVV10": 1.62, "optB88-vdW": 1.68, "RPBE": 1.69}, {"member": "β-Mo₂N(001)", "rev-vdW-DF2": 1.31, "r²SCAN+rVV10": 1.38, "optB88-vdW": 1.3, "RPBE": 1.45}, {"member": "ε-TaN(10-11)", "note": "Further bonds part past its top.", "rev-vdW-DF2": 1.18, "r²SCAN+rVV10": 1.28, "optB88-vdW": 1.13, "RPBE": 1.23}], "agreement": {"margin": 0.05, "all methods but RPBE": {"on_each_member's_sign": {"agree": 4, "disagree": 0}, "on_each_pair's_order": {"agree": 4, "disagree": 1, "too_close_to_tell": 1}}, "all methods": {"on_each_member's_sign": {"agree": 4, "disagree": 0}, "on_each_pair's_order": {"agree": 4, "disagree": 1, "too_close_to_tell": 1}}, "r²SCAN+rVV10 against rev-vdW-DF2": {"on_each_member's_sign": {"agree": 4, "disagree": 0}, "on_each_pair's_order": {"agree": 4, "disagree": 1, "too_close_to_tell": 1}, "mean_difference": -0.0275, "mean_absolute_difference_as_percent_of_the_mean_size": 8.1, "mean_absolute_difference_in_changes_between_members_as_percent_of_their_mean_size": 53.6}, "optB88-vdW against rev-vdW-DF2": {"on_each_member's_sign": {"agree": 4, "disagree": 0}, "on_each_pair's_order": {"agree": 5, "disagree": 0, "too_close_to_tell": 1}, "mean_difference": -0.0625, "mean_absolute_difference_as_percent_of_the_mean_size": 4.5, "mean_absolute_difference_in_changes_between_members_as_percent_of_their_mean_size": 17.1}, "RPBE against rev-vdW-DF2": {"on_each_member's_sign": {"agree": 4, "disagree": 0}, "on_each_pair's_order": {"agree": 5, "disagree": 0, "too_close_to_tell": 1}, "mean_difference": 0.025, "mean_absolute_difference_as_percent_of_the_mean_size": 5.0, "mean_absolute_difference_in_changes_between_members_as_percent_of_their_mean_size": 40.9}}}]}